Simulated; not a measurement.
{"formula": "BaY2O4", "space_group": "Pnma", "property": "electric field gradients and quadrupole couplings", "method": {"name": "r²SCAN", "program": "dft", "known_error": "In our tests on 74 crystals, 83 quadrupole couplings of various elements lay typically 10% from the measured ones, and within 25% four times in five, though small ones can be far off."}, "notes": ["The gradients are for atoms at rest. Vzz is the tensor's principal value of largest size. A coupling is the size of eQVzz/h, for the isotope's tabulated quadrupole moment Q (Stone, IAEA, INDC(NDS)-0833, 2021). A site's number counts its element's sites in the structure's order.", "The remaining notes are on the crystal's structure and ground state.", "The gap in r²SCAN is typically 20 to 30% too narrow, by our tests."], "caution": "Some of these results are doubtful; see the notes after them.", "structure": {"cell": {"a": 10.412, "b": 3.455, "c": 12.126}, "sites": [["Ba", "4c", 0.2468, 0.25, 0.149], ["Y", "4c", 0.0736, 0.25, 0.3888], ["Y", "4c", 0.078, 0.25, 0.8911], ["O", "4c", 0.0709, 0.25, 0.5742], ["O", "4c", 0.2906, 0.25, 0.8406], ["O", "4c", 0.384, 0.25, 0.5183], ["O", "4c", 0.4814, 0.25, 0.283]], "relaxed_in": "r²SCAN", "starting_structure": "a calculated one from the Materials Project"}, "values": {"sites": {"Ba": {"Vzz_1e21_V_per_m2": -9.9, "asymmetry": 0.33, "isotope": "137Ba", "quadrupole_coupling_size_MHz": 56.5, "highest_NQR_line_MHz": 28.8}, "Y1": {"Vzz_1e21_V_per_m2": 6.28, "asymmetry": 0.1}, "Y2": {"Vzz_1e21_V_per_m2": 4.38, "asymmetry": 0.99}, "O1": {"Vzz_1e21_V_per_m2": -1.22, "asymmetry": 0.33, "Vzz_axis": "along c (towards a neighbouring Y)", "isotope": "17O", "quadrupole_coupling_size_MHz": 0.756, "highest_NQR_line_MHz": 0.222}, "O2": {"Vzz_1e21_V_per_m2": 1.51, "asymmetry": 0.86, "Vzz_axis": "at 79° to its shortest bond (to Y)", "isotope": "17O", "quadrupole_coupling_size_MHz": 0.936, "highest_NQR_line_MHz": 0.253}, "O3": {"Vzz_1e21_V_per_m2": -0.33, "asymmetry": 0.64, "Vzz_axis": "along a", "isotope": "17O", "quadrupole_coupling_size_MHz": 0.201, "highest_NQR_line_MHz": 0.057}, "O4": {"Vzz_1e21_V_per_m2": 1.79, "asymmetry": 0.3, "Vzz_axis": "at 88° to its shortest bond (to Y)", "isotope": "17O", "quadrupole_coupling_size_MHz": 1.11, "highest_NQR_line_MHz": 0.327}}}, "ground_state": {"method": "r²SCAN", "program": "dft", "energy_above_hull_meV_per_atom": 0, "magnetic_order": "none"}, "notes_on_the_results": {"notes": ["By Löwdin's projections, O1's p orbital along the axis of Vzz holds 1.69 electrons, and the two across it 1.66 each on average; O2's p orbital along the axis of Vzz holds 1.66 electrons, and the two across it 1.68 each on average; O4's p orbital along the axis of Vzz holds 1.65 electrons, and the two across it 1.68 each on average. These counts move charge from anions to cations, so they compare only between sites with like neighbours, and to about 0.03 electron. So small an imbalance says little about the gradient.", "Where the asymmetry is near 1, Vzz's sign and axis say little.", "The remaining notes are on the crystal's structure and ground state.", "Learned potentials relaxed some other structures of this formula and put them higher, and DFT didn't calculate them, so one may still be lower."]}, "run_times": {"this_property": ["r²SCAN single point with electric field gradients (28 atoms, 108 k-points): 7 s on 16 vCPUs (AMD EPYC).", "r²SCAN single point (28 atoms, 108 k-points): 23 s on 16 vCPUs (AMD EPYC).", "Together these used 8.0 vCPU-minutes."]}}